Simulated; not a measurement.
{"formula": "K2TlCdBr6", "space_group": "P2_1/c", "property": "plasma frequency and Fermi velocity", "method": {"name": "r²SCAN+rVV10", "program": "The DFT code and BoltzTraP2 26.3.1", "known_error": "In our tests on 28 metals, its plasma frequencies missed the measured ones by 13% in the median and were mostly too high, most of all in the magnets Fe and FeSn, at 1.7 and 2.6 times the measured."}, "notes": ["BoltzTraP2 interpolated the bands from 100 irreducible k-points. The sums over the Fermi surface are at 300 K, without spin–orbit coupling. The plasma frequency is Drude's, unscreened. All electrons are taken to have one mean free path λ, which isn't calculated. Correlations that make electrons heavier are left out."], "caution": "The crystal's structure or ground state is in some doubt; see the notes after the results.", "structure": {"cell": {"a": 7.401, "b": 7.998, "c": 13.132, "beta": 124.43}, "sites": [["K", "4e", 0.2866, 0.0914, 0.7517], ["Tl", "2a", 0, 0, 0], ["Cd", "2d", 0.5, 0, 0.5], ["Br", "4e", 0.1489, 0.0221, 0.2587], ["Br", "4e", 0.2432, 0.6818, 0.0512], ["Br", "4e", 0.3773, 0.2007, 0.0536]], "relaxed_in": "r²SCAN+rVV10", "starting_structure": "a calculated one from the Alexandria database"}, "values": {"plasma_frequency_eV": 1.34, "rms_fermi_velocity_1e5_m_per_s": 2.41, "resistivity_times_mean_free_path_1e-16_ohm_m2": 69.4, "lowest_plasma_frequency_eV": 1.09, "highest_plasma_frequency_eV": 1.46, "resistivity_times_mean_free_path_along_best_axis_1e-16_ohm_m2": 55.9, "resistivity_times_mean_free_path_along_worst_axis_1e-16_ohm_m2": 95.3}, "ground_state": {"method": "r²SCAN+rVV10", "program": "dft", "energy_above_hull_meV_per_atom": 49, "magnetic_order": "none"}, "notes_on_the_results": {"notes": ["The plasma frequency is 1.46 eV along b, 1.45 at 6° from the normal to the ab plane and 1.09 at 6° from a, with a root mean square of 1.34. On their own k-mesh, these sums have 0.38 states per eV and atom at the Fermi level.", "The resistivity times λ is 55.9 × 10⁻¹⁶ Ω m² along b, 67.3 at 8° from the normal to the ab plane and 95.3 at 8° from a, with a harmonic mean of 69.4.", "The remaining notes are on the crystal's structure and ground state.", "In our runs, under 1% of the halogen-rich crystals that began from a measured structure were metals without moments. So the real crystal may distort, split its valences or take moments, and have a gap, though HSE06 seldom opened one in such a metal's own structure."]}, "run_times": {"this_property": ["r²SCAN+rVV10 single point with band energies, 3 runs (20 atoms, 72 k-points): from 36 s (bands at 40 k-points) to 85 s (bands at 320 k-points) on 16 vCPUs (Intel Xeon), summing to 2.8 min.", "BoltzTraP2, band interpolation and Boltzmann transport, 2 runs (20 atoms, 2 bands): 2 s (40 irreducible k-points) and 2 s (100 irreducible k-points) on 4 vCPUs (AMD EPYC).", "Together these used 45 vCPU-minutes."]}}